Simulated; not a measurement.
{"formula": "SrAl2Si2O8", "space_group": "P-3c1", "property": "lattice thermal conductivity", "of": {"temperature_K": 300}, "method": {"name": "the phonons' Boltzmann equation with three-phonon, four-phonon and isotope scattering, and wave-like tunnelling between branches, on forces from r²SCAN", "program": "The DFT code, phono3py 4.13 and FourPhonon 1.3, with our own scripts for the force constants", "known_error": "In our test of r²SCAN near 300 K on 44 crystals that are bonded in three dimensions, it lay typically 13% above single crystals' measured values and 50% above polycrystals', and one in ten was off by a factor of 2."}, "notes": ["The crystal is taken as perfectly ordered, and any mixing of its elements on one kind of site, as in a solid solution, would usually lower the conductivity, and greatly if their masses differ widely.", "The conductivity is a mean over directions, for the perfect lattice as it is at 0 K, whether or not that survives to this temperature.", "The force constants were fitted to the forces in 54 randomly displaced supercells, with Born charges found by perturbation theory with r²SCAN.", "The strongest bonds set the cubic forces' share, which says little of a loosely held atom.", "The carriers' medians are weighted by the heat that each mode carries, and that of the free path needn't be the product of the other two. These medians follow whichever modes still carry the heat, so more scattering can raise them.", "Branches are counted from the lowest at each wavevector.", "The phonons' mesh has 243 wavevectors, and a listed mode's share of the heat is that of all its equivalent wavevectors together. The modes nearest Γ also stand for the longer waves that the mesh misses, so their shares, and those of the lowest frequencies, depend on the mesh.", "Tunnelling between branches is in the conductivity, and is left out of the shares of the heat and of the medians.", "An element's sites are numbered in the order in which the structure lists them.", "Wavevectors q are in the reciprocal axes of the conventional cell.", "The remaining notes are on the crystal's structure and ground state.", "The gap in r²SCAN is typically 20 to 30% too narrow, by our tests."], "structure": {"cell": {"a": 5.195, "c": 15.22}, "sites": [["Sr", "2b", 0, 0, 0], ["Al", "4d", "1/3", "2/3", 0.1446], ["Si", "4d", "1/3", "2/3", 0.3606], ["O", "4d", "1/3", "2/3", 0.2565], ["O", "12g", 0.0124, 0.41, 0.3993]], "relaxed_in": "r²SCAN", "starting_structure": "a calculated one from the Materials Project"}, "values": {"conductivity_W_per_m_K": 6.5, "conductivity_by_axis_W_per_m_K": {"a": 7.6, "b": 7.6, "c": 4.3}, "isotopically_pure_conductivity_W_per_m_K": 6.5, "conductivity_in_100_nm_grains_W_per_m_K": 5.0, "conductivity_by_axis_within_one_100_nm_grain_W_per_m_K": {"a": 6.0, "b": 6.0, "c": 3.0}, "frequency_below_which_heat_is_carried_in_100_nm_grains_cm-1": {"50%": 115, "90%": 350}, "percent_of_heat_by_the_lowest_three_branches_in_100_nm_grains": 32, "lattice_thermal_diffusivity_mm2_per_s": 3.3, "isochoric_heat_capacity_MJ_per_m3_K": 1.96, "heat_carriers": {"median_free_path_nm": 16, "median_speed_km_per_s": 3.1, "median_lifetime_ps": 6.3, "percent_of_heat_capacity_that_carries_half_the_heat": 3.1}, "frequency_below_which_heat_is_carried_cm-1": {"50%": 81, "90%": 305}, "percent_of_heat_by_frequency_cm-1": {"0 to 50": 23, "50 to 100": 33, "100 to 150": 13, "150 to 200": 9, "200 to 250": 5, "250 to 300": 6, "300 to 350": 4, "350 to 400": 2, "400 to 450": 1, "450 to 500": 1, "over 500": 4}, "percent_of_heat_by_branch": {"1": 13, "2": 21, "3": 8, "4": 5, "5": 9, "6": 2, "7 to 78": 43}, "modes_that_carry_the_most_heat": [{"branch": 2, "at": "q = (1/9, 0, 0)", "equivalent_wavevectors": 6, "frequency_cm-1": 32, "speed_km_per_s": 3.5, "lifetime_ps": 52, "percent_of_heat": 5.6}, {"branch": 3, "at": "q = (1/9, 0, 0)", "equivalent_wavevectors": 6, "frequency_cm-1": 61, "speed_km_per_s": 6.4, "lifetime_ps": 13, "percent_of_heat": 4.6}, {"branch": 2, "at": "q = (1/9, 0, 1/3)", "equivalent_wavevectors": 6, "frequency_cm-1": 43, "speed_km_per_s": 3.6, "lifetime_ps": 37, "percent_of_heat": 3.6}, {"branch": 2, "at": "q = (0, 1/9, 1/3)", "equivalent_wavevectors": 6, "frequency_cm-1": 44, "speed_km_per_s": 3.6, "lifetime_ps": 35, "percent_of_heat": 3.4}, {"branch": 5, "at": "q = (0, 0, 1/3)", "equivalent_wavevectors": 2, "frequency_cm-1": 49, "speed_km_per_s": 6.5, "lifetime_ps": 19, "percent_of_heat": 2.4}, {"branch": 1, "at": "q = (1/9, 0, 1/3)", "equivalent_wavevectors": 6, "frequency_cm-1": 39, "speed_km_per_s": 3.4, "lifetime_ps": 23, "percent_of_heat": 2.0}, {"branch": 5, "at": "q = (0, 1/9, 1/3)", "equivalent_wavevectors": 6, "frequency_cm-1": 72, "speed_km_per_s": 5.7, "lifetime_ps": 7.6, "percent_of_heat": 1.9}, {"branch": 1, "at": "q = (1/9, 0, 0)", "equivalent_wavevectors": 6, "frequency_cm-1": 27, "speed_km_per_s": 3.2, "lifetime_ps": 20, "percent_of_heat": 1.8}], "heat_capacity_weighted_anharmonic_linewidth_percent_of_frequency": 1.2, "cubic_forces_at_classical_thermal_displacements_percent_of_harmonic": 13, "four_phonon_percent_of_heat_carrying_phonons_scattering": 7, "tunnelling_percent_of_conductivity": 5}, "ground_state": {"method": "r²SCAN", "program": "dft", "energy_above_hull_meV_per_atom": 8, "magnetic_order": "none"}, "notes_on_the_results": {"notes": ["The conductivity would be 8% higher without four-phonon scattering, and unchanged in the relaxation-time approximation.", "Our own correction for the longest sound waves, which phono3py's mesh samples poorly, gives 11% of the conductivity.", "The grains' walls are taken to scatter every phonon. The conductivity in grains includes 0.35 W/(m K) of tunnelling, which was calculated again with the walls' scattering added to the modes' widths. The values by axis within one grain include tunnelling.", "Tunnelling isn't calculated again for the mean values without four-phonon scattering and with one isotope of each element, but is held at 0.35 W/(m K).", "By the fitted force constants, the lowest optical mode at Γ is 69 cm⁻¹, moving the atoms mostly perpendicular to c, with 55% of its kinetic energy on O (40% on O2 and 15% on O1), 23% on Si and 22% on Al; and the lowest mode of the waves that double the cell, at A, is 36 cm⁻¹, moving the atoms mostly perpendicular to c, with 40% of its kinetic energy on O (30% on O2), 26% on Sr, 17% on Si and 17% on Al. Under 40 cm⁻¹ the fit can be off by tens of cm⁻¹, and can hide a weak instability. A mode can be low because its atoms are heavy, so these shares needn't show which atom is held most loosely.", "A separate calculation of its harmonic spectrum, by frozen waves, found no imaginary mode at its own wavevectors.", "The remaining notes are on the crystal's structure and ground state.", "The crystal lies 8 meV per atom above another structure of this formula, one from OQMD in space group P2_1/c."]}, "run_times": {"this_property": ["Drawing of randomly displaced supercells: 2 s on 4 vCPUs (AMD EPYC).", "r²SCAN single point, 58 runs: from 6 s (78 atoms, 3 k-points) to 30 s (130 atoms, 2×2×2 k-mesh) on 16 vCPUs (AMD EPYC), summing to 11 min.", "r²SCAN DFPT permittivity and Born charges with their ground state (26 atoms, 36 k-points, further k-points of its own for the field's response): 19 s on 16 vCPUs (AMD EPYC).", "phono3py and FourPhonon, phonon Boltzmann transport with three-phonon scattering and randomly sampled four-phonon processes, after a fit of force constants to given forces (26 atoms, 243 three-phonon q-points): 6.4 min on 16 vCPUs (AMD EPYC).", "Together these used 4.8 vCPU-hours."]}}